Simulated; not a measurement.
{"formula": "AgRuO3", "space_group": "R-3c", "property": "electric field gradients and quadrupole couplings", "method": {"name": "r²SCAN", "program": "dft", "known_error": "In our tests on 74 crystals, none a known magnet or with a U, 83 quadrupole couplings lay typically 10% from the measured ones, but small ones can be far off, and in four salts with nearly degenerate d orbitals Fe's Mössbauer splittings were mostly 1.6 to 3 times too large."}, "notes": ["The gradients are for atoms at rest. Vzz is the tensor's principal value of largest size. A coupling is the size of eQVzz/h, for the isotope's tabulated quadrupole moment Q (Stone, IAEA, INDC(NDS)-0833, 2021).", "The gradients are those of the magnetic state, whose order, uneven filling of the orbitals or slight distortion can give a site a gradient or an asymmetry that the structure's symmetry forbids. Where it makes a site's atoms differ, the largest is given. An NQR line leaves out the hyperfine field of that order, which would split it.", "The remaining notes are on the crystal's structure and ground state.", "r²SCAN can choose the wrong magnetic order, or give one to a crystal that really has none."], "caution": "The crystal's structure or ground state is in some doubt; see the notes after the results.", "structure": {"cell": {"a": 5.23, "c": 32.234}, "sites": [["Ag", "12c", 0, 0, 0.0694], ["Ru", "12c", 0, 0, 0.1687], ["O", "36f", 0.006, 0.3833, 0.0331]], "relaxed_in": "r²SCAN", "starting_structure": "a calculated one from the Open Quantum Materials Database"}, "values": {"sites": {"Ag": {"Vzz_1e21_V_per_m2": 0.7, "asymmetry": 0.0}, "Ru": {"Vzz_1e21_V_per_m2": 5.79, "asymmetry": 0.0, "isotope": "101Ru", "quadrupole_coupling_size_MHz": 64.4, "highest_NQR_line_MHz": 19.3}, "O": {"Vzz_1e21_V_per_m2": -4.95, "asymmetry": 0.17, "Vzz_axis": "at 87° to its shortest bond (to Ru)", "isotope": "17O", "quadrupole_coupling_size_MHz": 3.06, "highest_NQR_line_MHz": 0.913}}}, "ground_state": {"method": "r²SCAN", "program": "dft", "energy_above_hull_meV_per_atom": 0, "magnetic_order": "antiferromagnetic"}, "notes_on_the_results": {"notes": ["By Löwdin's projections, O's p orbital along the axis of Vzz holds 1.71 electrons, and the two across it 1.59 each on average. These counts move charge from anions to cations, so they compare only between sites with like neighbours, and to about 0.03 electron. In our tests an imbalance of under 0.2 electron followed the gradient poorly.", "The remaining notes are on the crystal's structure and ground state.", "Without a U, the gap in r²SCAN of a compound with moments on an open d shell can be several times too narrow.", "The ground state leaves out spin–orbit coupling, which is strong on Ru, and can change or remove the moments, and with them the order and any gap."]}, "run_times": {"this_property": ["r²SCAN single point with electric field gradients (20 atoms, 196 k-points, spin-polarised): 31 s on 16 vCPUs (AMD EPYC).", "r²SCAN single point (20 atoms, 196 k-points, spin-polarised): 40 s on 16 vCPUs (AMD EPYC).", "Together these used 19 vCPU-minutes."]}}